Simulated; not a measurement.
{"formula": "LaRu3Ga2", "space_group": "P6/mmm", "property": "magnetic ordering temperature, exchange couplings and magnons", "method": {"name": "r²SCAN linear response, with a classical Monte Carlo", "program": "The DFT code and UppASD 6.0.2"}, "notes": ["The spins are turned slightly, with all the electrons free to relax, and the energy is mapped on E = −Σ J e·e over pairs of unit vectors, so a positive J favours parallel spins.", "The Curie–Weiss temperature is much rougher than an ordering temperature, and can have the wrong sign where couplings compete.", "A coupling's neighbours are the number of such pairs that an atom of its first site has, on average.", "The remaining notes are on the crystal's structure and ground state.", "r²SCAN can give a metal moments that are too large, or that the real one lacks, and can choose the wrong order."], "caution": "Some of these results are doubtful; see the notes after them.", "values": {"curie_temperature_K": 436, "mean_field_temperature_K": 703, "curie_weiss_temperature_K": 703, "model_keeps_the_order": true, "magnon_bandwidth_meV": 785, "mean_spins_with_what_they_induce_μB": {"Ru": 0.78}, "chief_couplings": [{"pair": "Ru–Ru", "distance_Å": 2.75, "neighbours": 4, "J_meV": 37.4}, {"pair": "Ru–Ru", "distance_Å": 4.03, "neighbours": 2, "J_meV": 0.32}, {"pair": "Ru–Ru", "distance_Å": 4.77, "neighbours": 4, "J_meV": -5.8}, {"pair": "Ru–Ru", "distance_Å": 5.51, "neighbours": 4, "J_meV": 10.9}, {"pair": "Ru–Ru", "distance_Å": 5.51, "neighbours": 2, "J_meV": 0.4}, {"pair": "Ru–Ru", "distance_Å": 6.24, "neighbours": 8, "J_meV": 1.1}, {"pair": "Ru–Ru", "distance_Å": 6.82, "neighbours": 8, "J_meV": -1.1}, {"pair": "Ru–Ru", "distance_Å": 6.82, "neighbours": 4, "J_meV": -0.1}, {"pair": "Ru–Ru", "distance_Å": 8.26, "neighbours": 4, "J_meV": 2.7}]}, "structure": {"cell": {"a": 5.509, "c": 4.028}, "sites": [["La", "1a", 0, 0, 0], ["Ru", "3g", 0.5, 0, 0.5], ["Ga", "2c", "1/3", "2/3", 0]], "relaxed_in": "r²SCAN", "starting_structure": "a calculated one from the Alexandria database"}, "ground_state": {"method": "r²SCAN", "program": "dft", "energy_above_hull_meV_per_atom": 59, "magnetic_order": "ferromagnetic"}, "notes_on_the_results": {"notes": ["In this calculation it is a metal. The moment on La (0.18 μB) counts as induced, and not as a spin. Induced moments are by Hirshfeld's partitioning.", "All of one atom's couplings add up to: Ru +182 meV. The model fades them out between 12 and 24 Å, and each sum is of the faded ones, though the chief couplings are given whole.", "In the model this order is stable against every small turn, so no spiral, canting or other order lies lower.", "Moments this small change their size as they turn, which the model leaves out, so the temperatures may be wrong by a factor of two or more.", "The magnons are from linear spin-wave theory without anisotropy, and the stiffness D of ħω = Dq² is 902 meV Å², the geometric mean of three principal values that run from 270 to 1600. That is an exchange stiffness A of 8.0 pJ/m. But the long waves depend too much on distant couplings for that to be given as a value. The higher magnons would be broadened by the electrons' spin flips. The model holds these small moments at a fixed size, so its magnons may be far off.", "The response is on a k-mesh of 972 points, with a smearing of 0.1 eV.", "A metal's distant couplings converge slowly. In our test on 142 metals of up to 16 atoms, by the force theorem, a k-mesh 1.5 times as fine, with the couplings faded out by 36 Å, changed the mean-field temperature by a median 1%. It changed those stiffnesses and magnon speeds that we would give as values by a median 3%, and one in ten by over 14%, and it reversed the order's stability against small turns in 9 of the metals.", "The remaining notes are on the crystal's structure and ground state.", "The ground state leaves out spin–orbit coupling, which is strong on Ru, and can change or remove the moments, and with them the order and any gap."]}, "run_times": {"this_property": ["r²SCAN single point (6 atoms, 175 k-points, spin-polarised, light settings): 6 s on 4 vCPUs (AMD EPYC).", "r²SCAN single point with exchange couplings (6 atoms, 972 k-points, spin-polarised): 7.8 min on 8 vCPUs (Intel Xeon).", "UppASD, classical Heisenberg Monte Carlo temperature scan with the model's ground state and spin waves (3 spins and 2,439 couplings per cell, supercells of some thousands of spins): 8.5 min on 4 vCPUs (Intel Xeon).", "Together these used 97 vCPU-minutes."]}}